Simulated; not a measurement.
{"formula": "Ag5BiO4", "space_group": "P2_1/c", "property": "elastic stiffness", "method": {"name": "r²SCAN, from the stresses under strains of about 1% with the atoms relaxed, at 0 K", "program": "dft", "known_error": "In our tests of r²SCAN on semiconductors and insulators without moments, the bulk modulus was typically 6% from the measured one (167 crystals), and the shear modulus 4%, mostly too high (57)."}, "notes": ["The constants are the independent ones, in Voigt's notation, with x along a and y in the plane of a and b.", "The first three moduli are a polycrystal's, as Hill's means of Reuss's and Voigt's bounds, and they give the sound speeds and the Debye temperature. The hydrostatic bulk modulus is a single crystal's, in the limit of zero pressure. The minimum conductivity is Cahill's estimate of what vibrations alone would carry in the same solid fully disordered, at high temperature, and isn't the crystal's.", "An elastically stable crystal can still have unstable vibrations.", "The values leave out spin–orbit coupling.", "The remaining notes are on the crystal's structure and ground state.", "r²SCAN puts Cu's and Ag's filled d levels too high, so such a compound's gap is typically 0.8 to 1.5 eV too narrow, and can close."], "structure": {"cell": {"a": 5.902, "b": 8.885, "c": 13.746, "beta": 113.9}, "sites": [["Ag", "2a", 0, 0, 0], ["Ag", "2d", 0.5, 0, 0.5], ["Ag", "4e", 0.1121, 0.1409, 0.6472], ["Ag", "4e", 0.1156, 0.2305, 0.3751], ["Ag", "4e", 0.209, 0.5085, 0.7451], ["Ag", "4e", 0.3743, 0.7278, 0.1224], ["Bi", "4e", 0.4161, 0.6202, 0.3769], ["O", "4e", 0.0535, 0.6339, 0.3795], ["O", "4e", 0.1952, 0.593, 0.1943], ["O", "4e", 0.4314, 0.1377, 0.9422], ["O", "4e", 0.4667, 0.6379, 0.8704]], "relaxed_in": "r²SCAN", "starting_structure": "a measured one from the Crystallography Open Database"}, "values": {"bulk_modulus_GPa": 60.5, "shear_modulus_GPa": 13.1, "young_modulus_GPa": 36.6, "poisson_ratio": 0.4, "elastically_stable": true, "elastic_constants_GPa": {"C11": 82.1, "C12": 64.0, "C13": 48.9, "C22": 109, "C23": 64.3, "C33": 58.4, "C44": 14.5, "C55": 14.0, "C66": 19.2, "C15": -1.8, "C25": 4.0, "C35": 4.6, "C46": 4.3}, "density_g_per_cm3": 8.19, "hydrostatic_bulk_modulus_GPa": 53.8, "bulk_modulus_bounds_GPa": [53.8, 67.1], "shear_modulus_bounds_GPa": [11.8, 14.4], "universal_anisotropy_index": 1.4, "bulk_over_shear_modulus": 4.63, "young_moduli_along_x_y_z_GPa": [36.3, 35.8, 16.9], "linear_compressibilities_along_x_y_z_per_TPa": [4.33, -3.9, 18.1], "longitudinal_sound_speed_km_per_s": 3.08, "transverse_sound_speed_km_per_s": 1.26, "mean_sound_speed_km_per_s": 1.43, "debye_temperature_K": 167, "minimum_lattice_thermal_conductivity_W_per_m_K": 0.48}, "ground_state": {"method": "r²SCAN", "program": "dft", "energy_above_hull_meV_per_atom": 0, "magnetic_order": "none"}, "run_times": {"this_property": ["r²SCAN relaxation in a fixed cell for the elastic constants, 9 runs (40 atoms, 30 k-points): from 32 s (4 steps) to 79 s (6 steps) on 16 vCPUs, summing to 8.4 min."]}}